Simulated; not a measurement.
{"fragment": "CH3C(CH)CH2", "formula": "C4H6", "face": "Al₃Sc(111)", "about": "Part of a network of reactions for the thermal atomic layer deposition of Al3Sc on itself. The slab was cut from the crystal at rev-vdW-DF2's lattice (a = 4.094 Å), and is 7.3 Å thick, with its lowest 50% of atoms held and Al and Sc outermost. In rev-vdW-DF2 it had the lowest surface energy of 9 endings of 5 low-index faces that aren't polar, each in its smallest cell, at chemical potentials midway between those of the film's equilibria with its two neighbouring solids. In rev-vdW-DF2's tests of this slab with Cl, CO and an adatom, a finer k-mesh than the energies' moved an energy of adsorption by up to 0.03 eV (2.3%), a wider cell (where the site was the same) by 0.04 eV (2.8%), and more held layers by 0.11 eV (7.6%), where the percentages are of those energies' mean size.", "method": "Plane-wave PAW DFT. rev-vdW-DF2 made the structures and vibrations, from starts that learned potentials proposed, and r²SCAN+rVV10, optB88-vdW and RPBE are single points on those structures. optB88-vdW is close kin to rev-vdW-DF2, so their agreement shows little, and RPBE has no dispersion, so it binds large fragments too weakly. A star marks what is adsorbed. Each fragment is alone in its cell on a clean face, where a film that grows is crowded and rough. Energies are electronic, with no zero-point energy unless they say so. The slab is Al48Sc16, with its lowest 32 atoms held, in a cell of 1.16 nm² by 25 Å, with a dipole correction. Its k-mesh is 2×2 shifted for structures and 3×3 shifted for energies, which are extrapolated from a Gaussian smearing of 0.2 eV. Each energy had a search for lower electronic states. rev-vdW-DF2's also tested for a magnet, and the other methods have spin only where it found one. Free molecules and solids were relaxed in rev-vdW-DF2 too, in cells and meshes of their own, and each method has one cutoff for them and the slab. Atoms count as bonded within 1.22 times the sum of their covalent radii plus 0.1 Å, and hollows of different stacking aren't told apart. Wavenumbers are with the slab held still, so by the reduced mass the stretch of a bond to one of its atoms is too low, by up to about half where that atom is much the lighter.", "search": "The learned potential PET-MAD relaxed 112 starts, which were made by docking it at random sites. It then tried 64 changes to the lowest. Another learned potential relaxed 144 more starts. DFT relaxed 5 of the proposed structures.", "known_errors": ["Against 9 binding energies of H, O and small molecules on Ru, Rh and Ir, derived from measurements, the mean absolute error was 0.33 eV (29% of the mean size) in rev-vdW-DF2, 0.49 (43%) in r²SCAN+rVV10, 0.33 (29%) in optB88-vdW and 0.29 (25%) in RPBE. In rev-vdW-DF2, all of them were too strong. RPBE's error is mostly that of NH₃ and two alkanes, which it binds too weakly or not at all. In rev-vdW-DF2, 7 differences between them of over 0.2 eV (0.61 on average) were 25% off, and 100% had the right sign. So rev-vdW-DF2 missed our pass mark (0.2 eV and 25%, with differences under 50% off and 85% right in sign). Trends between faces are barely tested. No measured case had a halogen, a precursor or a large ligand, or was on Mo or a compound.", "A random 75 early fragments were searched again, about three times as hard and from another seed. In rev-vdW-DF2 that found a state over 0.1 eV lower (3% of a mean formation energy) in 6 of them, by at most 0.8 eV. The larger ones among them had had about 50 to 65 starts on PET-MAD, where later ones have 112."], "first_starts_that_became_something_else_on_PET-MAD": {"cyclo[C(CH3)CH2CH]*": 2}, "formation_energy_eV": {"reaction": "4 CH4(g) → CH3C(CH)CH2* + 5 H2(g)", "rev-vdW-DF2": 3.08, "r²SCAN+rVV10": 3.47, "optB88-vdW": 3.04, "RPBE": 4.39, "range": "1.35 eV, 39% of their mean size (0.43 eV without RPBE)", "signs": "agree"}, "in_rev-vdW-DF2": {"bonded": "C to 1 Al and 1 Sc (×2); C to 1 Sc", "bonds_to_the_slab_Å": {"C1–Al(s)": [2.04], "C1–Sc(s)": [2.41], "C3–Sc(s)": [2.42], "C4–Al(s)": [2.22], "C4–Sc(s)": [2.52]}, "own_bonds_Å": {"C1–C3": 1.39, "C3–C4": 1.47, "C3–C7": 1.5}, "bader_charge_e": -1.59, "bader_charges_e": {"C1": -0.94, "C3": -0.1, "C4": -0.63, "C7": 0.02}, "work_function_eV": {"clean": 4.43, "with_it": 3.98}, "d_band_centre_of_the_bonded_atoms_when_clean_eV": 1.95, "largest_move_of_a_slab_atom_Å": 0.18, "wavenumbers_cm-1": "93 113 140 156 223 262 317 432 501 540 609 771 845 901 982 1011 1050 1090 1252 1345 1365 1394 1418 1443 2825 2917 2922 2962 2988 3019", "poses_and_their_eV_above_it_on_the_structures_mesh": [["C to 1 Al and 1 Sc (×2); C to 1 Sc", 0.0], ["C to 2 Al and 1 Sc; C to 1 Sc (×2)", 0.06], ["C to 2 Al and 1 Sc; C to 1 Sc; C to 1 Al and 1 Sc", 0.13], ["C to 2 Al and 1 Sc; H to 1 Sc (×2); C to 1 Al and 1 Sc", 0.17], ["C to 2 Al and 1 Sc; H to 1 Sc; C to 1 Al; C to 1 Al and 1 Sc", 0.23]], "structure_Å": "C1 0.00 0.00 1.52; H2 0.69 -0.70 2.02; C3 -0.26 1.17 2.22; C4 -1.41 2.00 1.81; H5 -1.46 2.98 2.30; H6 -2.34 1.46 2.07; C7 0.57 1.64 3.39; H8 -0.02 1.58 4.32; H9 0.86 2.69 3.26; H10 1.48 1.04 3.50; Sc(s) 0.27 1.80 -0.06; Al(s) -1.14 -0.80 0.03; Al(s) -2.60 1.86 -0.06"}, "run_times": ["a search for a fragment's poses with the learned potential PET-MAD (74 atoms): 579 s on 16 vCPUs (Intel Xeon).", "relaxations with a learned potential, and not DFT (74 atoms): 15 s on one shared H100.", "rev-vdW-DF2 relaxation of a slab, 6 runs (64 to 74 atoms): 17 to 170 s each on 16 vCPUs (AMD EPYC, Intel Xeon).", "rev-vdW-DF2 single point on a slab, with a search for lower electronic states, 4 runs (64 to 74 atoms): 14 to 142 s each on 16 vCPUs (AMD EPYC).", "r²SCAN+rVV10 single point on a slab, with a search for lower electronic states, 2 runs (64 to 74 atoms): 59 to 131 s each on 16 vCPUs (AMD EPYC, Intel Xeon).", "optB88-vdW single point on a slab, with a search for lower electronic states, 2 runs (64 to 74 atoms): 23 to 26 s each on 16 vCPUs (AMD EPYC).", "RPBE single point on a slab, with a search for lower electronic states, 2 runs (64 to 74 atoms): 12 to 63 s each on 16 vCPUs (AMD EPYC, Intel Xeon).", "rev-vdW-DF2 force constants of an adsorbate by finite differences in the DFT code, 2 runs (74 atoms): 200 to 461 s each on 16 vCPUs (AMD EPYC)."]}